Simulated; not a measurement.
{"property": "binding energies and charge levels of a defect pair", "host": "zinc-blende GaAs", "formula": "GaAs", "space_group": "F-43m", "defect": "In on a site of Ga next to an interstitial Li", "symbol": "In_Ga–Li_i", "method": "The defects' values and the gaps are calculated by DFT, and not measured. The main ones are the hybrid HSE06's, with r²SCAN's beside them where those were obtained. The program is the DFT code, a plane-wave PAW code, at 420 eV, with one mean-value k-point in each supercell. In every functional the cell is held at r²SCAN's lattice, and the host's sites and the distances between them are r²SCAN's. At each charge r²SCAN relaxed many starts in the small cell (sites, bonds made or broken, spins and random moves), and the best of those in the main cell. HSE06 then relaxed the best few at the charges that might be stable, with further starts where a carrier might settle on one atom. In the main cell the lowest states' energies add r²SCAN's change from that k-point to a 2×2×2 mesh. Charged cells have Kumagai and Oba's correction (Phys. Rev. B 89, 195205), by our own code, with the static permittivity. Band edges are the perfect crystal's in the same functional, a hybrid's from a coarse mesh plus r²SCAN's change to a fine one, and they aren't shifted to the measured gap. As a check of the size, r²SCAN's lowest structures were relaxed again in the large cell. There is no spin–orbit coupling, dispersion term or vibrational energy. Each run's spin is collinear and fixed. Open shells with no net spin were tried only on dangling bonds in a covalent crystal, or where some moments had turned over by themselves. Holes on separate anions were mostly tried only with parallel spins, so their net spin is undecided.", "known_error": "Against 60 measured levels of pairs, most of them in Si and none a deep one in an oxide, this method's HSE06 missed by 0.09 eV on average and by at most 0.42, so close levels or spins may be in the wrong order, and 14 of the 60 came out metastable or at or beyond a band's edge. Against 18 measured binding energies HSE06 missed by 0.21 eV on average and by at most 0.74, nearly always binding too strongly. Other functionals' values weren't checked against measurements. Levels in wide-gap oxides and nitrides are probably less sure, since they move with the share of exact exchange. The large cell moved about 95% of r²SCAN's levels and bindings by 0.09 eV or less, though it tends to move a layered host's further. Searching 61 defects again, with three times the random moves, found a lower state in HSE06 for 5 of them, by 0.2 to 0.5 eV, and at 7 of 183 stable charges.", "definitions": "The two parts are nearest neighbours of their kinds of site, and an interstitial lies beside its partner or on an atom beside it. A binding energy is the separate parts' energy less the pair's, so it's positive where they attract. At a fixed charge the parts share it in the cheapest way that their counted states allow, which may leave a hole (h⁺) or an electron (e⁻) to the crystal. At a given Fermi level each has its own stable charge, and electrons come and go at that level. A neutral defect is the lowest of its neutral state and its charged ones with their carriers given to the crystal, at the band's edge or self-trapped. Each charge has the lowest sites, shape and spin that were found for it, so a level may join states on unlike sites. Levels are thermodynamic. Stable charges, structures and unlabelled values are HSE06's. A level at or just beyond an edge is of a localised state, and may lie inside the real gap, above all where HSE06's is too narrow. Another functional's values are for the same charges, from its own valence band, and may lie outside its own gap. They're left out where no such state was obtained in it, or its lowest isn't counted. A state isn't counted if a carrier has over 30% of its weight spread on the far half of the atoms, so shallow, hydrogen-like levels are missing, and such a donor or acceptor shows as charged across the gap. Nor is one in which the host breaks down at an extreme charge, by joining its anions with more holes than the parts bring or by further atoms leaving their sites, though most that have a milder charge's shape do count, as do most pairs with v_O at +2. Such states weren't searched in full. A state's energy is its cell's less the perfect cell's, with its electrons exchanged at the valence band's top and no reservoir for its atoms. Its nearest atoms are in Å from its middle. An atom's moment is the spin in its share of the cell, which can be a neighbour's dangling bond's. A small v is a vacancy.", "notes_with_values_in_HSE06_unless_they_name_another_method": [], "band_gap_eV": {"HSE06": 1.35, "r2SCAN": 0.96}, "binding_energies": {"at_fixed_charge": [{"reaction": "In_Ga(0) + Li_i(+1) → In_Ga–Li_i(+1)", "binding_eV": {"HSE06": 0.02, "r2SCAN": 0.02, "r2SCAN_in_the_large_cell": 0.02}}], "by_fermi_level_in_HSE06": [{"fermi_level": "the valence band's top", "reaction": "In_Ga(0) + Li_i(+1) → In_Ga–Li_i(+1)", "binding_eV": {"HSE06": 0.02}}, {"fermi_level": "mid-gap", "reaction": "In_Ga(0) + Li_i(+1) → In_Ga–Li_i(+1)", "binding_eV": {"HSE06": 0.02}}, {"fermi_level": "the conduction band's bottom", "reaction": "In_Ga(0) + Li_i(+1) → In_Ga–Li_i(+1)", "binding_eV": {"HSE06": 0.02}}], "between_neutral_defects_in_HSE06": {"binding_eV": {"HSE06": 0.02}, "with_their_carriers_in_the_crystal": ["In_Ga–Li_i(+1)", "Li_i(+1)"]}}, "stable_charges_in_HSE06": [1], "charge_transition_levels": [], "parts_alone": {"In_Ga": {"stable_charges_in_HSE06": [0], "charge_transition_levels": []}, "Li_i": {"stable_charges_in_HSE06": [1], "charge_transition_levels": []}}, "states": [{"method": "HSE06, with r²SCAN's change to the finer mesh in its energy", "charge": 1, "stable_for_fermi_levels_eV": [0.0, 1.35], "net_spin_μB": 0, "structure": "One In lies on a 4-fold site of Ga, with 4 As at 2.57 to 2.64 Å and 1 Li at 2.92 Å. One Li lies between the sites, with 4 As at 2.50 to 2.52 Å, 5 Ga at 2.90 to 2.91 Å and 1 In at 2.92 Å. Those two atoms are 2.92 Å apart.", "energy_eV": {"HSE06": -2023.659}, "of_which_Kumagai_Oba_correction_eV": 0.124, "nearest_atoms": ["In 0.00 1.46 0.00", "Li 0.00 -1.46 0.00", "As -1.44 -2.91 -1.44", "As 1.45 -2.91 1.44", "As 1.50 -0.11 -1.50", "As -1.50 -0.11 1.50", "As 1.51 2.88 1.51", "As -1.51 2.89 -1.51", "Ga 0.00 -4.36 0.00", "Ga 0.00 -1.49 -2.91", "Ga -2.91 -1.49 0.00", "Ga 0.00 -1.49 2.91", "Ga 2.91 -1.49 0.00"], "next_state_found": {"method": "HSE06, with r²SCAN's change to the finer mesh in its energy", "higher_by_eV": {"HSE06": 0.18}, "net_spin_μB": 0, "structure": "One In lies on a 4-fold site of Ga, with 4 As at 2.53 to 2.63 Å and 1 Li at 2.70 Å. One Li lies between the sites, with 3 Ga at 2.59 Å, 1 In at 2.70 Å and 6 As at 2.80 to 2.91 Å. Those two atoms are 2.70 Å apart."}}], "search": {"charges_tried": [-1, 0, 1, 2, 3], "r2SCAN_relaxations_in_the_small_cell": 222, "r2SCAN_relaxations_in_the_main_cell": 12, "HSE06_relaxations": 2}, "host_crystal": {"lattice": "relaxed in r²SCAN", "primitive_cell_Å": ["2.8335 -2.8335 0.0000", "-2.8335 0.0000 -2.8333", "2.8335 2.8335 0.0000"], "atoms_Å": ["Ga 0.0000 0.0000 0.0000", "As 1.4167 -1.4167 -1.4167"], "static_permittivity_in_r2SCAN_xx_yy_zz": [13.6, 13.6, 13.6], "supercells": {"small": {"atoms": 64, "nearest_image_Å": 11.3}, "main": {"atoms": 216, "nearest_image_Å": 17.0, "matrix": [[3, 6, 3], [3, 0, 3], [3, 0, -3]], "k_point": [0.23, -0.23, -0.25]}, "large": {"atoms": 440, "nearest_image_Å": 23.7}}}, "run_times": ["search of many r²SCAN relaxations, four at a time, in the small cell, 8 runs (64 to 65 atoms): 928 to 2,097 s each on 16 vCPUs (AMD EPYC).", "r²SCAN relaxation, in the main cell: 72 s on 32 vCPUs (AMD EPYC).", "r²SCAN relaxation, in the main cell, 12 runs: 6 to 19 s each on one H100.", "HSE06 band edges, in the primitive cell (2 atoms): 15 s on 32 vCPUs (AMD EPYC).", "r²SCAN band edges, in the primitive cell, 2 runs (2 atoms): 6 to 25 s each on 32 vCPUs (AMD EPYC).", "HSE06 relaxation, in the main cell, 3 runs: 16 to 19 s each on one H100.", "r²SCAN single point, in the main cell on 2×2×2 k-points: 273 s on 32 vCPUs (AMD EPYC).", "r²SCAN single point, in the main cell on 2×2×2 k-points, 7 runs: 11 to 12 s each on one H100.", "r²SCAN single point, in the main cell, 2 runs: 5 s each on one H100.", "r²SCAN relaxation, in the large cell, 2 runs: 14 to 18 s each on one H100."]}